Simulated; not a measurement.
{"title": "A matched pair for the selective deposition of P-doped Si: PH₃, with no inhibitor, on H-terminated SiGe and on SiO₂", "precursor": "PH₃ [phosphine]", "series": ["Selective deposition: PH₃ [phosphine], with no inhibitor, on two surfaces. The first is each member in turn, and the second is amorphous SiO₂ with 4.1 OH per nm²", "Selective deposition: each precursor, with no inhibitor, on two surfaces. The first is Si₀.₅Ge₀.₅(100)-(2×1), with one H on each dimer atom, and the second is amorphous SiO₂ with 4.1 OH per nm²"], "method": "Plane-wave PAW DFT, on periodic slabs. Learned potentials quenched any glass and proposed the poses and paths, and r²SCAN+rVV10 refined the lowest, so it gives the structures, bond lengths and charges. The other functionals' energies are single points on those structures, with hybrids only where the slab has a gap. A lower pose or path may exist, and only a few sorts of first reaction were searched.", "known_errors": "Such calculations failed our test of whether they predict a measured selectivity. A kinetic rule, which we fixed beforehand, turned their energies into a call of growth on one surface, on the other, or with no selectivity. It was right for 22 of 50 published cases (44%), where always saying “no selectivity” is right for 25. Of the 25 selective cases it got 6 and had 3 backwards, and it called 9 of the other 25 selective. Where all the functionals agreed it was right for 19 of 38. On 24 further cases it got 11, as does that same guess. This tests the slabs, the energies and that rule together, and says nothing of any one energy's accuracy. The simpler comparisons of rates that are given here weren't tested themselves, and neither they nor the methods' agreement should be read as a forecast of whether or where a film grows. Each surface is one small, ideal patch, which is taken to stay as it is. A rate is that of the most reactive site that was found, however scarce, so a face with few such sites can seem as reactive as one with many. Steps, grain boundaries, dirt, later reactions, the precursor's decomposition in the gas and the growth of nuclei are left out, so a ratio of first steps' rates isn't a film's selectivity. This method's transition states missed our check against measurements: r²SCAN+rVV10 put 18 of 19, mostly of small molecules on silicon and metals, lower against the gas than experiments do, and was off by 0.38 eV on average (76% of their mean size, or 3.7 decades in a rate at 250 °C), and rev-vdW-DF2 by 0.30 eV (59%). A second check judged r²SCAN+rVV10's mean errors by pass marks that we fixed beforehand. Its measurements are mostly of small molecules, and its desorptions mostly of weakly bound ones, near 200 K. The 55 free-energy barriers to desorption from metals were 22% off, mostly too high, which passes, but is no better than guessing one value for all (rev-vdW-DF2 was 30% off, mostly too low, and misses). Without Au and Ag r²SCAN+rVV10's error is 32%, which would miss. The 31 on bare oxides and graphite were 18% off, which passes (rev-vdW-DF2 was 29% off, and misses). The 20 prefactors of desorption were 1.5 decades off, mostly too high, which only just passes, but is no better than guessing one value for all. The 16 free-energy barriers to a first reaction on metals were 26% off, mostly too low, which misses (rev-vdW-DF2 was 26% off, mostly too low, and misses). The 14 free-energy barriers to a layer's decomposition on metals were 51% off, mostly too high, which misses, and is no better than guessing one value for all (rev-vdW-DF2 was 50% off, and misses). The worst was four times too high, in a perfect layer that left its fragments no free site, and 3 more layers gave no value. The 10 chances that a precursor reacts at a collision were 4.2 decades off, too high in 8, which misses, and is no better than guessing one value for all (rev-vdW-DF2 was 4.0 decades off, too high in 8, and misses). About half of those references are our estimates from the dose that saturates a face, whereas the calculation is for its best site. The 12 chances that H₂ or CH₄ reacts at a collision with a metal were 1.6 decades off, too high in 12, which passes (rev-vdW-DF2 was 1.0 decades off, too high in 10, and passes). The 43 full layers' densities were 27% off, which misses. On metals the outcome was right for 42 of 43 molecules that react on heating, and 18 of 27 that leave whole, which misses. Another 5 of its slowest cases hadn't ended. No rate was checked for a precursor of Mo, Ru or Hf, on a native oxide, or for any precursor on a layer. Our H-terminated SiGe(100) is taken to keep all its H, but a dimer's loss of H₂ costs only 1.7 eV on average in r²SCAN+rVV10. So a hot face has some bare dimers, whose reactions are left out, and can outweigh those that are given. The SiO₂ slab isn't in its lowest form. The values here count from the slab as it was prepared, unless they say otherwise.", "definitions": "Energies are electronic ones, in eV, with no zero-point term. A binding energy, a top and a reaction energy count from the surface and the molecule apart, and are negative where they lie lower. A reaction's top is its highest saddle, or what stands in for one, and its products may lie higher still. Its barrier is that top above the whole molecule's bound state, as it's given. No barrier was searched between that state and the gas or a path's start, so the desorption barrier is taken as the binding's size. A reaction's values are those of the site where its path was followed, and its product may lie lower at another. A table of the fastest reaction's rates takes each method's own fastest at each temperature. A star marks what is bound to the surface, and ·H a molecule or ligand that has taken up a hydrogen.", "rates": {"about": "Rates are by transition-state theory, from each named method's energies on r²SCAN+rVV10's structures, with a value for each temperature. The spread is the range of the methods' logarithms. rev-vdW-DF2 and optB88-vdW are close kin, so their agreement shows little. Gases are ideal, with their translation, rigid rotation, symmetry number and spin. Calculated vibrations are r²SCAN+rVV10's harmonic ones, of the whole molecule and of the surface's light atoms that it engages. A small imaginary one counts as real, and any under 50 cm⁻¹ is raised to that. Estimated vibrations come from a rule of ours, which turns a gas's rigid motions into soft vibrations and is fitted to calculated ones, so their prefactors are only typical ones. On 919 calculated states, most of them outside that fit, it misses the free energy's thermal part by 12% on average (about 13-fold in a rate at 280 °C), and by far more with bulky ligands, so it's shifted to match a like calculated state where there is one. Every site is taken to cover 0.2 nm², to match the calculated one, to ignore its neighbours and to trap each molecule that strikes it while it's empty. Desorption follows from that by detailed balance. “At once” marks a constant over kT/h, about 10¹³ s⁻¹, where this theory fails and no spread is given. A reaction's rate is how fast an unreacted site is converted for good, if that were its only reaction. A product can fall back until its by-product leaves, or until a further step uses it up, which is assumed to take a second. Only the time that a site spends unreacted is counted, so a rate can exceed that step's. The rate includes the wait for a molecule, so it can't exceed the collisions, and methods that all reach that limit may still differ on the barrier. Tunnelling, other conformers and a weakly bound molecule's free gliding are left out, so the spread isn't the whole error. These are single steps on an ideal face, and not rates of growth.", "celsius": [400, 500, 600], "pressures_Pa": {"precursor": 10}}, "surfaces": {"H-terminated SiGe": {"is": "Si₀.₅Ge₀.₅(100)-(2×1), with one H on each dimer atom", "note": "The alloy is one random arrangement, with each layer half Ge and every dimer Si–Ge, whereas Ge gathers at a real face.", "slab's_band_edges_from_the_vacuum_eV": {"r²SCAN+rVV10": {"highest_filled": -5.06, "lowest_empty": -3.38}, "HSE06-D3(BJ)": {"highest_filled": -5.27, "lowest_empty": -3.2}}}, "SiO₂": {"is": "amorphous SiO₂ with 4.1 OH per nm²", "note": "This is one patch of 1.5 nm² of one glass, whose sites differ from each other and from other patches'. It has strained small rings, and hollows about 5 Å deep.", "slab's_band_edges_from_the_vacuum_eV": {"r²SCAN+rVV10": {"highest_filled": -8.15, "lowest_empty": -1.93}, "HSE06-D3(BJ)": {"highest_filled": -9.09, "lowest_empty": -1.75}}}}, "precursor_on_the_clean_surfaces": {"H-terminated SiGe": {"cell": "1.22 nm², 80 atoms before the gas, 2×2 k-points and 510 eV", "whole_molecule": {"held_by": "no bond or hydrogen bond, going by distances", "shortest_distances_Å": {"its P to the face's H": 2.93}, "binding_energy_eV": {"r²SCAN+rVV10": -0.23, "rev-vdW-DF2": -0.22, "optB88-vdW": -0.28, "HSE06-D3(BJ)": -0.33, "ωB97M-V": -0.3, "spread": "0.11 eV (48%)"}, "vibrations": "calculated", "desorption": {"log10_rate_constant_per_second": {"r²SCAN+rVV10": ["at once", "at once", "at once"], "rev-vdW-DF2": ["at once", "at once", "at once"], "optB88-vdW": [12.9, 13.0, 13.1], "HSE06-D3(BJ)": [12.5, 12.7, 12.8], "ωB97M-V": [12.7, 12.9, 13.0]}}}, "fastest_reaction_by_r²SCAN+rVV10_at_500_C": {"equation": "PH₃ → PH₂* + H*, opening one of the face's Si–Ge bonds", "doubts": ["Some of these results are doubtful; see the notes after them."], "sort": "scission of its P–H bond", "lengths_at_its_top_Å": {"P–H, parting": 1.44, "Ge–Si, parting": 3.89, "P–Ge, forming": 2.35, "H–Si, forming": 2.4}, "barrier_eV": {"r²SCAN+rVV10": 1.61, "rev-vdW-DF2": 1.51, "optB88-vdW": 1.53, "HSE06-D3(BJ)": 1.57, "ωB97M-V": 1.88, "spread": "0.37 eV (23%)"}, "top_eV": {"r²SCAN+rVV10": 1.38, "rev-vdW-DF2": 1.29, "optB88-vdW": 1.24, "HSE06-D3(BJ)": 1.24, "ωB97M-V": 1.58, "spread": "0.34 eV (25%)"}, "reaction_energy_eV": {"r²SCAN+rVV10": -0.25, "rev-vdW-DF2": -0.23, "optB88-vdW": -0.32, "HSE06-D3(BJ)": -0.34, "ωB97M-V": -0.3, "spread": "0.11 eV (44%)"}, "vibrations": "calculated", "log10_prefactor_per_second_at_500_C": 11.1, "notes_on_the_results": {"doubts": ["By r²SCAN+rVV10 at 500 °C its product mostly falls back, so its rate rests on the assumed further step, and would be higher if that is quicker."]}}, "log10_rate_of_the_fastest_reaction_per_site_per_second": {"r²SCAN+rVV10": [-9.9, -9.8, -9.4], "rev-vdW-DF2": [-9.9, -9.7, -8.4], "optB88-vdW": [-9.2, -9.3, -8.3], "HSE06-D3(BJ)": [-9.1, -9.2, -9.1], "ωB97M-V": [-11.1, -9.7, -9.6], "spread": [2.0, 0.6, 1.3]}, "other_reactions": [{"equation": "Si–H* + PH₃ → Si–PH₂* + H₂", "r²SCAN+rVV10": {"top_eV": 1.86, "reaction_energy_with_the_by_product_in_the_gas_eV": -0.28}}, {"equation": "Ge–H* + PH₃ → Ge–PH₂* + H₂", "r²SCAN+rVV10": {"top_eV": 1.9, "reaction_energy_with_the_by_product_in_the_gas_eV": -0.32}}]}, "SiO₂": {"cell": "1.45 nm², 101 atoms before the gas, 1×1 k-points and 540 eV", "whole_molecule": {"held_by": "1 hydrogen bond between its P and the face's H", "shortest_distances_Å": {"its P to the face's H": 2.31}, "bader_charge_of_the_bound_molecule_e": 0.07, "binding_energy_eV": {"r²SCAN+rVV10": -0.48, "rev-vdW-DF2": -0.47, "optB88-vdW": -0.56, "HSE06-D3(BJ)": -0.56, "ωB97M-V": -0.46, "spread": "0.10 eV (21%)"}, "vibrations": "calculated", "desorption": {"log10_prefactor_per_second_at_500_C": 14.3, "log10_rate_constant_per_second": {"r²SCAN+rVV10": [12.0, 12.3, 12.5], "rev-vdW-DF2": [12.1, 12.4, 12.6], "optB88-vdW": [11.4, 11.8, 12.1], "HSE06-D3(BJ)": [11.4, 11.8, 12.1], "ωB97M-V": [12.1, 12.4, 12.6], "spread": [0.7, 0.6, 0.5]}}}, "fastest_reaction_by_r²SCAN+rVV10_at_500_C": {"equation": "O–H* + PH₃ → O–PH₂* + H₂", "sort": "exchange of its H with the face's O–H", "lengths_at_its_top_Å": {"O–H, parting": 1.14, "P–H, parting": 1.73, "H–H, forming": 1.12, "P–O, forming": 1.93}, "barrier_eV": {"r²SCAN+rVV10": 2.99, "rev-vdW-DF2": 2.85, "optB88-vdW": 2.92, "HSE06-D3(BJ)": 3.07, "ωB97M-V": 3.19, "spread": "0.34 eV (11%)"}, "top_eV": {"r²SCAN+rVV10": 2.51, "rev-vdW-DF2": 2.38, "optB88-vdW": 2.36, "HSE06-D3(BJ)": 2.51, "ωB97M-V": 2.73, "spread": "0.37 eV (15%)"}, "reaction_energy_with_the_by_product_in_the_gas_eV": {"r²SCAN+rVV10": 0.12, "rev-vdW-DF2": 0.05, "optB88-vdW": -0.04, "HSE06-D3(BJ)": 0.1, "ωB97M-V": 0.13, "spread": "0.17 eV (142%)"}, "desorption_barrier_of_the_by_product_eV": {"r²SCAN+rVV10": 0.07, "rev-vdW-DF2": 0.06, "optB88-vdW": 0.08, "HSE06-D3(BJ)": 0.07, "ωB97M-V": 0.08, "spread": "0.02 eV"}, "vibrations": "calculated", "log10_prefactor_per_second_at_500_C": 11.0}, "log10_rate_of_the_fastest_reaction_per_site_per_second": {"r²SCAN+rVV10": [-17.0, -15.3, -13.4], "rev-vdW-DF2": [-16.7, -14.4, -12.7], "optB88-vdW": [-16.6, -14.3, -12.5], "HSE06-D3(BJ)": [-16.5, -15.3, -13.4], "ωB97M-V": [-17.4, -16.5, -14.7], "spread": [0.9, 2.2, 2.2]}, "other_reactions": [{"equation": "PH₃ → PH₂* + H*, with the H going to the face's O, opening one of the face's Si–O bonds", "r²SCAN+rVV10": {"top_eV": 1.92, "reaction_energy_eV": 0.66}, "notes_on_the_results": {"doubts": ["At 500 °C its product mostly falls back."]}}]}}, "comparison": {"about": "These are calculated steps on ideal slabs, and no forecast of whether or where a film grows, even where the methods agree. A rule that we built on such steps called 22 of 50 published cases of selective deposition rightly (44%), where always saying “no selectivity” gets 25. What follows comes from the same states as the rates above. The precursor's uptake is how often an empty site gains it for at least a second. Where the bound molecule stays that long, every collision is assumed to count, less any that a calculated saddle before that state turns back. Otherwise it's the collisions times the chance of its likeliest reaction that leaves its central atom there. It has a range where a product can fall back or carry that atom off, or where the whole molecule, if it ignored its neighbours, would fill most sites but leaves within a second, as the further step that uses that state up takes a second or no time. Where r²SCAN+rVV10 has a by-product leave within that second, its calculated exit is the further step, and gives no range.", "log10_of_the_precursor's_uptake_on_H-terminated SiGe_over_that_on_SiO₂": {"r²SCAN+rVV10": ["3.2 to 7.1", "1.3 to 7.2", "0.2 to 6.4"], "rev-vdW-DF2": ["2.7 to 7.9", "1.0 to 6.9", "0.9 to 6.2"], "optB88-vdW": ["3.5 to 7.4", "1.5 to 7.1", "1.0 to 6.3"], "HSE06-D3(BJ)": ["3.4 to 7.4", "1.4 to 8.1", "0.0 to 7.3"], "ωB97M-V": ["3.3 to 6.3", "2.6 to 6.8", "1.1 to 6.6"], "spread": [1.6, 1.6, 1.1]}, "at_500_C": "By r²SCAN+rVV10, on H-terminated SiGe the precursor is taken up by reacting (PH₃ → PH₂* + H*, opening one of the face's Si–Ge bonds), at about 10^-10 s⁻¹, or at about 10^-8 s⁻¹ if that product, which can fall back, is used up at once. On H-terminated SiGe every H is taken to stay, but some may leave as H₂ at this temperature, and the uptake at the freed atoms, which is left out, could be far faster and so overturn any lead of the other face's. On SiO₂ the precursor is taken up by reacting (O–H* + PH₃ → O–PH₂* + H₂), at under 10^-10 s⁻¹. Its calculated uptake is at least tenfold faster on H-terminated SiGe by all 5 methods. It's under 10^-4 s⁻¹ on both by all 5 methods."}, "run_times": {"about": "Measured hours of all the calculations that this pair draws on, most of which other records share. A card is a GPU.", "programs": ["dft", "dft", "PET-MAD-S 1.6.0", "simple-dftd3 1.7"], "r²SCAN+rVV10": {"core_hours": 96.66}, "rev-vdW-DF2": {"core_hours": 6.62}, "optB88-vdW": {"core_hours": 10.22}, "HSE06-D3(BJ)": {"core_hours": 52.68}, "ωB97M-V": {"core_hours": 202.35, "card_hours": 0.01}, "searches, and other runs": {"core_hours": 76.77, "card_hours": 0.13}}}